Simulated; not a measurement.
{"formula": "C18H10Cl8CuF4N2S2", "space_group": "P-1", "property": "surface energy and band edges", "of": {"face": "(0 0 1)", "terminations": ["H, with H (out of CH) at 0.52 Å, C (out of CuC2) at 0.66 Å, C (out of CH) at 0.96 Å, N at 1.18 Å, C at 1.85 Å, C (out of CCl) at 2.03 Å and H at 2.11 Å beneath it as cut", "Cl (out of CCl), with H at 0.53 Å, H (out of CH) at 1.06 Å, CuC (out of CuC2) at 1.22 Å, C (out of CH) at 1.50 Å, N at 1.71 Å and C at 2.39 Å beneath it as cut"]}, "method": {"name": "r²SCAN+rVV10 on a slab, with HSE06 for the band edges that are marked so", "program": "dft", "known_error": "Magnets with a gap are untested, and on ten faces of other crystals ionisation energies were on average 0.8 eV too low in r²SCAN and 0.4 eV off in HSE06, and up to 1.7 and 1.1 too low."}, "notes": ["The slab was started in the crystal's magnetic order, and no other was tried at the face.", "The band edges are the crystal's own, and leave out the face's states in the gap, which either side may hold.", "Layers, chains or molecules can stay where the learned potential left them, with forces under the limit, so the outer atoms' moves are unsure.", "The moments are sizes, for each element's outermost atoms, however deep those lie. Each is within a sphere whose radius is about 0.4 of its atom's shortest bond, so a change in that bond at the face changes the value by that alone.", "The cut isn't flat, but goes round some atoms.", "The cut breaks 1.6 N–Cu (1.98 Å) bonds per nm², for the two new faces together.", "The slab's two sides differ, so its energy and stress are their means, and any pair of numbers is in the order of the terminations.", "The slab's atoms weren't shaken in DFT, so any distortion that orders the orbitals at the face may have been missed. In our tests with a U on six faces whose ions have a choice of orbitals, shaking lowered two surface energies, by 12 and 23%.", "The slab is bare and stoichiometric. A learned potential (PET-OMat) chose its cut and starting positions, from which r²SCAN+rVV10 relaxed it, with its middle held. A reconstruction may have been missed.", "The remaining notes are on the crystal's structure and ground state.", "r²SCAN binds monovalent Cu in halides too weakly against divalent Cu and the metal, by 0.3 to 0.5 eV for each Cu atom in our tests against measurement. So it makes the real CuCl, CuBr and CuI unstable, and halides with less Cu too stable.", "Without a U, the gap in r²SCAN+rVV10 of a compound with moments on an open d shell can be several times too narrow.", "r²SCAN+rVV10 can choose the wrong magnetic order, or give one to a crystal that really has none."], "caution": "Some of these results are doubtful; see the notes after them.", "values": {"mean_surface_energy_J_per_m2": 0.26, "ionisation_energy_eV": [5.68, 6.23], "electron_affinity_eV": [4.26, 4.81], "ionisation_energy_hse06_eV": [6.59, 7.15], "electron_affinity_hse06_eV": [3.35, 3.91], "empty_surface_states_below_conduction_bottom_eV": 0.91, "mean_tensile_surface_stress_averaged_over_directions_N_per_m": 0.0, "outer_atoms_move_out_from_slab_middle_A": [{"H": 1.33}, {"Cl": -0.18}], "moment_within_spheres_of_topmost_atoms_μB": [{"Cu": 0.58}, {"Cu": 0.56}], "their_moment_within_spheres_in_the_crystal_μB": [{"Cu": 0.58}, {"Cu": 0.58}]}, "structure": {"cell": {"a": 7.287, "b": 8.85, "c": 10.854, "alpha": 101.07, "beta": 107.68, "gamma": 102.72}, "sites": [["N", "2i", 0.0659, 0.7957, 0.9539], ["H", "2i", 0.1622, 0.5871, 0.2374], ["H", "2i", 0.1344, 0.9474, 0.6443], ["H", "2i", 0.1859, 0.3965, 0.86], ["H", "2i", 0.3672, 0.8992, 0.0727], ["H", "2i", 0.4589, 0.6477, 0.0202], ["Cu", "1a", 0, 0, 0], ["C", "2i", 0.0412, 0.4823, 0.1684], ["C", "2i", 0.0795, 0.3363, 0.1317], ["C", "2i", 0.1536, 0.5098, 0.8861], ["C", "2i", 0.2043, 0.8739, 0.5925], ["C", "2i", 0.2547, 0.788, 1.0064], ["C", "2i", 0.3041, 0.647, 0.9756], ["C", "2i", 0.3603, 0.3491, 0.4546], ["C", "2i", 0.4112, 0.4205, 0.3609], ["C", "2i", 0.4476, 0.4272, 0.5912], ["S", "2i", 0.3236, 0.3117, 0.1894], ["Cl", "2i", 0.089, 0.8422, 0.4169], ["Cl", "2i", 0.166, 0.1001, 0.8736], ["Cl", "2i", 0.1654, 0.6882, 0.6344], ["Cl", "2i", 0.4643, 0.9772, 0.6491], ["F", "2i", 0.228, 0.2034, 0.4139], ["F", "2i", 0.3933, 0.3546, 0.6768]], "relaxed_in": "r²SCAN+rVV10", "starting_structure": "a measured one from the Crystallography Open Database", "slab": {"atoms": 135, "thickness_A": 29.8, "surface_cell": {"a": 7.29, "b": 8.85, "gamma": 102.7}}}, "ground_state": {"method": "r²SCAN+rVV10", "program": "dft", "energy_above_hull_meV_per_atom": 282, "magnetic_order": "ferromagnetic", "kind_of_order_is_decided_in_this_method": false}, "notes_on_the_results": {"notes": ["Relaxing moves H atoms by up to 3.9 Å, so the values are of a face that has rearranged, and may no longer end as it was cut.", "The remaining notes are on the crystal's structure and ground state.", "Its volume ends 6% smaller than in the measured structure from which it began. The calculation leaves out thermal and zero-point expansion.", "The magnetic order is undecided, since the lowest states are too close to rank with confidence. The spins lie 7.3 Å or more apart and hardly couple, so they would be paramagnetic at all but the lowest temperatures.", "The gap depends on the order: in r²SCAN+rVV10 and on the same k-points, another state, with opposed spins and no net moment, has a gap that is 0.08 eV wider."]}, "run_times": {"this_property": ["The learned potential PET-OMat, first guess at the structure, which DFT may not use (45 atoms): 25 s on 4 vCPUs (AMD EPYC).", "The learned potential PET-OMat, screening and relaxations of candidate slabs, 4 runs: from 2.2 min (at most 96 atoms, 1 face) to 18 min (at most 96 atoms, 8 faces) on 16 vCPUs, summing to 41 min.", "r²SCAN+rVV10 relaxation in a fixed cell, 6 runs (spin-polarised, cell with vacuum): from 3.4 min (135 atoms, 6 k-points, 8 steps) to 16 min (135 atoms, 12 k-points, 14 steps) on 16 vCPUs (Intel Xeon), summing to 40 min.", "r²SCAN+rVV10 single point, 14 runs (spin-polarised): from 23 s (45 atoms, 24 k-points) to 4.8 min (135 atoms, 16 k-points, cell with vacuum) on 16 vCPUs, summing to 23 min.", "r²SCAN+rVV10 single point with band energies, 4 runs (spin-polarised): from 17 s (45 atoms, 12 k-points, bands at 1 k-point) to 13 min (135 atoms, 16 k-points, bands at 20 k-points, cell with vacuum) on 16 vCPUs (Intel Xeon), summing to 23 min.", "HSE06 single point with band energies (45 atoms, 12 k-points, bands at 3 k-points, spin-polarised): 55 s on 32 vCPUs (Intel Xeon).", "HSE06 single point, 3 runs (90 atoms, spin-polarised, cell with vacuum): from 5.3 min (4 k-points) to 9.9 min (6 k-points) on 16 vCPUs (Intel Xeon), summing to 22 min.", "Together these used 40 vCPU-hours.", "These runs were for 3 cuts of its faces together."]}}